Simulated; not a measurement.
{"formula": "LaMg", "space_group": "Pm-3m", "property": "relaxed structure and ground state", "method": {"name": "rev-vdW-DF2", "program": "VASP 6.6.1", "in_general": "The crystal is relaxed with density functional theory in VASP, a plane-wave PAW code, using rev-vdW-DF2, a nonlocal van der Waals functional, with spin. DFT starts from a learned potential's guess (PET-MAD or PET-OMat) where that lies near the starting structure, and from the starting structure too where the guess goes far. A few collinear magnetic orders are tried wherever a moment survives, and the relaxation keeps the starting symmetry unless such an order lowers it. All this is at 0 K, for perfectly ordered crystals, without zero-point energy, spin–orbit coupling or a Hubbard U. VASP gives the energies, forces and stresses, and our own optimiser moves the atoms and the cell, with the stress corrected for the finite cutoff."}, "structure": {"cell": {"a": 3.936}, "sites": [["La", "1a", 0, 0, 0], ["Mg", "1b", 0.5, 0.5, 0.5]], "relaxed_in": "rev-vdW-DF2", "starting_structure": "a measured one from the Crystallography Open Database", "before_relaxation": {"space_group": "Pm-3m", "cell": {"a": 3.97}, "sites": [["La", "1a", 0, 0, 0], ["Mg", "1b", 0.5, 0.5, 0.5]]}}, "values": {"volume_Å3_per_atom": 30.49, "density_g_per_cm3": 4.45, "formation_energy_eV_per_atom": -0.101, "band_gap_eV": 0.0, "magnetic_order": "none"}, "measured": ["Measured at an unlisted temperature: a = 3.970 Å (Iandelli and Palenzona, Journal of the Less-Common Metals 9, 1, 1965; COD 1523871). The relaxed volume is 2.5% smaller."], "notes_on_the_results": {"notes": ["Relaxed LaMg: space group Pm-3m, 2 atoms in the primitive cell, 30.49 Å³ per atom, 4.45 g/cm³", "Neighbours: La has 8 Mg at 3.41 Å and 6 La at 3.94 Å. Mg has 8 La at 3.41 Å [cube]. The shortest Mg–Mg distance is 3.94 Å.", "Formation energy: −0.101 eV per atom, from double hcp La (space group P6_3/mmc) and hcp Mg (space group P6_3/mmc).", "Magnetism: no moments. No lower state came from starting with parallel spins.", "Band gap (rev-vdW-DF2): none, so it is a metal. The density of states at the Fermi level, averaged over about 0.1 eV, is 1.08 per eV per atom."]}, "run_times": {"this_calculation": ["VASP, rev-vdW-DF2 single point, 3 runs (2 atoms, light settings): from 9 s (686 k-points) to 13 s (686 k-points, spin-polarised) on 16 vCPUs (AMD EPYC), summing to 35 s.", "The learned potential PET-OMat, finite-difference Hessian to precondition DFT's relaxation, 2 runs (2 atoms): 16 s each on 4 vCPUs (AMD EPYC).", "VASP, rev-vdW-DF2 relaxation, 2 runs (2 atoms, 3 steps): 35 s (686 k-points) and 85 s (2,048 k-points) on 16 vCPUs.", "VASP, rev-vdW-DF2 single point with band energies (2 atoms, 686 k-points, bands at 85 k-points): 48 s on 16 vCPUs (AMD EPYC).", "Together these used 56 vCPU-minutes."]}}